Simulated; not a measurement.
{"formula": "CuPdF4", "space_group": "P2_1/c", "property": "magnetic ground state among collinear orders", "method": {"name": "r²SCAN+rVV10", "program": "dft", "known_error": "On insulators without a U in our tests, it told rightly whether a magnet has a net moment or is an antiferromagnet in 124 of 135, missed measured ordered moments by 0.4 μB on average, and gave an order to 9 of 22 that really have none. Its competing phases and elements may have used any of our builds. Put on one zero, their energies agreed within 0.13 meV per atom in nine of ten, but about one magnetic run in fifty ended in another state."}, "notes": ["The moments are spins alone, and a site's is that within a sphere whose radius is about 0.4 of its atom's shortest bond.", "A label such as F1 counts that element's sites, in the structure's order.", "Without a U, the gap in r²SCAN+rVV10 of a compound with moments on an open d shell can be several times too narrow."], "caution": "Some of these results are doubtful; see the notes after them.", "structure": {"cell": {"a": 5.298, "b": 4.357, "c": 6.823, "beta": 105.29}, "sites": [["Cu", "2a", 0, 0, 0], ["Pd", "2d", 0.5, 0, 0.5], ["F", "4e", 0.1438, 0.1762, 0.3725], ["F", "4e", 0.3378, 0.6555, 0.608]], "relaxed_in": "r²SCAN+rVV10", "starting_structure": "a calculated one from the Open Quantum Materials Database"}, "values": {"magnetic_order": "ferromagnetic", "kind_of_order_is_decided_in_this_method": true, "net_moment_μB_per_formula_unit": 1.0, "magnetisation_T": 0.15, "site_moments_μB": {"Cu": 0.71, "Pd": 0.05, "F1": 0.06, "F2": 0.06}, "list_of_orders": [{"order": "parallel spins", "energy_meV_per_magnetic_atom": 0}, {"order": "spins opposed in half of the Cu–Cu pairs at 4.05 Å, none at 5.30 Å and all at 6.82 Å", "energy_meV_per_magnetic_atom": 1.4}, {"order": "spins opposed in half of the Cu–Cu pairs at 4.05 Å, all at 5.30 Å and none at 6.82 Å", "energy_meV_per_magnetic_atom": 1.6}, {"order": "spins opposed in half of the Cu–Cu pairs at 4.05 Å, all at 5.30 Å and all at 6.82 Å", "energy_meV_per_magnetic_atom": 1.9}, {"order": "spins opposed in all of the Cu–Cu pairs at 4.05 Å, none at 5.30 Å and none at 6.82 Å", "energy_meV_per_magnetic_atom": 3.6}]}, "ground_state": {"method": "r²SCAN+rVV10", "program": "dft", "energy_above_hull_meV_per_atom": 67}, "notes_on_the_results": {"notes": ["By their coarse meshes of k-points, the list's energies can be several meV off.", "This is the lowest state found from 17 collinear starts. The list's distances and energies, per Cu, are from rougher runs with fewer k-points, on the structure relaxed from parallel spins. With the two compared states relaxed and with the full k-points, the best other state of short period (spins opposed in half of the pairs at 4.05 Å, all at 5.30 Å and all at 6.82 Å) lies 1.8 meV per Cu higher. An order that turns over less often, as with two layers up and two down, or unevenly, as with one spin in four, lies closer to parallel spins, at +1.4 meV per Cu with the full k-points, but isn't counted as the best other state. At least one more order whose period is longer than the shortest in its direction lies closer too, and isn't counted either. The list leaves out further states, from +3.0 up."]}}